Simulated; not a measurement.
{"formula": "PuBr2Cl4", "space_group": "C2/m", "property": "magnetic ground state among collinear orders", "method": {"name": "r²SCAN+rVV10", "program": "dft", "known_error": "On compounds of Ce, Yb and the actinides in our tests, it told rightly whether a magnet has a net moment or is an antiferromagnet in 29 of 41, and gave moments to 30 of 43 that have no magnetic order."}, "notes": ["The moments are spins alone, and a site's is that within a sphere whose radius is about 0.4 of its atom's shortest bond.", "A label such as Cl1 counts that element's sites, in the structure's order.", "The values with spin–orbit coupling rest on a further run, with no atom moved and the spins started along c. All the others leave it out. A small change in an actinide's spin doesn't show that the coupling matters little.", "A partly filled 5f shell has several states in r²SCAN, and a calculation can end in one that is up to 0.1 eV per atom above the lowest, with another gap and another ranking of the magnetic orders.", "The moments on plutonium are the spins alone, without the orbital moment, which opposes the spin and is usually as large or larger. The real moments on plutonium, and their order, may be quite different, or they may vanish.", "r²SCAN puts the filled 5f levels of plutonium too high and the empty ones too low, so the real gap may be much wider than r²SCAN's, as it was by 1.5 to 2 eV in our tests of three dioxides.", "The ground state's two gaps alone don't show whether spin–orbit coupling has inverted the bands."], "caution": "Some of these results are doubtful; see the notes after them.", "structure": {"cell": {"a": 11.49, "b": 4.153, "c": 10.41, "beta": 120.34}, "sites": [["Pu", "2a", 0, 0, 0], ["Br", "4i", 0.0545, 0, 0.4319], ["Cl", "4i", 0.2026, 0, 0.2562], ["Cl", "4i", 0.3982, 0, 0.0751]], "relaxed_in": "r²SCAN+rVV10", "starting_structure": "a calculated one from the Alexandria database"}, "values": {"magnetic_order": "ferromagnetic", "kind_of_order_is_decided_in_this_method": false, "net_moment_μB_per_formula_unit": 4.0, "magnetisation_T": 0.22, "site_moments_μB": {"Pu": 3.93, "Cl1": -0.08, "Cl2": -0.03}, "with_spin_orbit": {"sizes_of_spin_moments_μB": {"Pu": 3.75}, "net_spin_moment_μB_per_formula_unit": 3.86}, "without_it_on_the_same_k_points": {"sizes_of_spin_moments_μB": {"Pu": 3.93}, "net_spin_moment_μB_per_formula_unit": 4.0}, "list_of_orders": [{"order": "spins opposed in none of the Pu–Pu pairs at 4.15 Å, none at 6.11 Å and all at 9.23 Å", "energy_meV_per_magnetic_atom": -0.1}, {"order": "spins opposed in none of the Pu–Pu pairs at 4.15 Å, none at 6.11 Å and half at 9.23 Å", "energy_meV_per_magnetic_atom": -0.1}, {"order": "parallel spins", "energy_meV_per_magnetic_atom": 0}, {"order": "spins opposed in none of the Pu–Pu pairs at 4.15 Å, all at 6.11 Å and all at 9.23 Å", "energy_meV_per_magnetic_atom": 0.5}, {"order": "spins opposed in all of the Pu–Pu pairs at 4.15 Å, half at 6.11 Å and half at 9.23 Å", "energy_meV_per_magnetic_atom": 1.5}]}, "ground_state": {"method": "r²SCAN+rVV10", "program": "dft", "energy_above_hull_meV_per_atom": 74}, "notes_on_the_results": {"notes": ["By their coarse meshes of k-points, the list's energies can be several meV off.", "The crystal's relaxation moved far from the starting structure.", "The magnetic order is undecided, since the lowest states are too close to rank with confidence. One of them has opposed spins and no net moment, and the values are for another.", "No state is clearly lower than this one, of those found from ten collinear starts. The list's distances and energies, per Pu, are from rougher runs with fewer k-points, on the structure relaxed from parallel spins. With the full k-points, and relaxed only where that promised a gain, the best other state lies 0.2 meV per Pu lower. That is so slight that parallel spins are shown by convention. The list leaves out further states, from +0.7 up.", "A run with spin–orbit coupling can settle in several states, so it was started both afresh and from the saved density of a run without the coupling. The start from the density gives the values with the coupling, since it ended 150 meV per Pu atom below the fresh start, which had no gap, or one under 0.05 eV. These starts can't rule out a still lower state. Each run that read the density was on the DFT code, and its time includes a repeat of the run that saved it."]}}